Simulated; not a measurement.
{"formula": "AgAl11O17", "space_group": "Cmcm", "property": "refractive index and optical absorption", "method": {"name": "r²SCAN by independent particles, moved to HSE06's gap, without excitons, local fields, phonons or spin–orbit coupling", "program": "dft", "known_error": "In our tests on 54 crystals with direct gaps over 1.2 eV, it missed the refractive index measured below the gap by 3% on average, while Abbe numbers were about a quarter too high, and absorption near the edge was often only half the measured."}, "notes": ["The remaining notes are on the crystal's structure and ground state.", "r²SCAN puts Cu's and Ag's filled d levels too high, so such a compound's gap is typically 0.8 to 1.5 eV too narrow, and can close."], "caution": "Some of these results are doubtful; see the notes after them.", "values": {"refractive_index_at_long_wavelengths": 1.65, "electronic_permittivity": 2.73, "refractive_index_at_589_nm": 1.67, "refractive_index_at_589_nm_by_polarisation": {"along a": 1.67, "along b": 1.66, "along c": 1.67}, "birefringence_at_long_wavelengths": 0.014, "birefringence_at_589_nm": 0.017, "abbe_number": 68, "onset_of_direct_absorption_at_1_per_μm_eV": 5.62, "onset_above_band_gap_eV": 0.62, "onset_of_direct_absorption_at_10_per_μm_eV": 6.72, "direct_absorption_at_589_nm_per_μm": 0, "efficiency_of_an_ideal_solar_cell_0.5_μm_thick_by_direct_absorption_percent": 0.0}, "structure": {"cell": {"a": 5.593, "b": 9.699, "c": 22.574}, "sites": [["Ag", "4c", 0, 0.2796, 0.25], ["Al", "4a", 0, 0, 0], ["Al", "8f", 0, 0.1674, 0.1061], ["Al", "8f", 0, 0.3332, 0.6756], ["Al", "8f", 0, 0.3331, 0.5248], ["Al", "16h", 0.2485, 0.4167, 0.1072], ["O", "4c", 0, 0.675, 0.25], ["O", "8f", 0, 0.0007, 0.1413], ["O", "8f", 0, 0.1572, 0.5502], ["O", "8f", 0, 0.3335, 0.0554], ["O", "8f", 0, 0.4987, 0.1451], ["O", "16h", 0.2352, 0.0792, 0.0496], ["O", "16h", 0.244, 0.2514, 0.1461]], "relaxed_in": "r²SCAN", "starting_structure": "a calculated one from the Materials Project"}, "ground_state": {"method": "r²SCAN", "program": "dft", "energy_above_hull_meV_per_atom": 44, "magnetic_order": "none"}, "notes_on_the_results": {"notes": ["Every transition is moved up by 1.30 eV, which makes the least direct gap 5.06 eV, as in HSE06. The band gap in HSE06 is 5.00 eV, and without phonons nothing is absorbed between the two.", "The transition across r²SCAN's least direct gap, at Γ, is forbidden or nearly so: its Kane energy 2|p|²/m is under 0.01 eV. The first transition at that point whose mean Kane energy is 1 eV or more lies 0.98 eV higher.", "Direct absorption that is under 1 per μm, but can still matter in a thick piece, begins at the least direct gap of 5.06 eV.", "Some polarisation reaches 1 per μm at 5.42 eV, and at 5.94 eV all of them do, a spread of 0.52 eV. By axis, it is first reached at 5.42 eV along a, 5.67 eV along b and 5.94 eV along c.", "Up to 12 eV, the mean ε₂, smoothed by 0.1 eV, has a peak of 0.68 at 7.5 eV.", "Spin–orbit coupling, which is left out, narrows the band gap by 0.07 eV, and may move the onsets by as much.", "The onsets share the error of HSE06's gap. In our tests on crystals other than halides to which it gave 4 to 6 eV, HSE06 missed 14 measured band gaps by 0.4 eV on average, nearly always too narrow, and 28 edges of absorption by as much, either way."]}, "run_times": {"this_property": ["HSE06 single point with band energies (58 atoms, 12 k-points, bands at 4 k-points): 75 s on 16 vCPUs (Intel Xeon).", "r²SCAN single point with independent-particle optics (58 atoms, 30 k-points, 299 bands, k·p interpolation between the k-points): 1.9 min on 16 vCPUs (Intel Xeon).", "r²SCAN single point with independent-particle optics (58 atoms, 30 k-points, 1 k-point for the optics, 90 empty bands): 37 s on 16 vCPUs (Intel Xeon).", "Together these used 60 vCPU-minutes."]}}